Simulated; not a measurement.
{"formula": "Cu2BeSiTe4", "space_group": "I-42m", "property": "surface energy and band edges", "of": {"face": "(0 0 1)", "termination": "half a plane of Cu, with 2 Te at 1.48 Å beneath it as cut"}, "method": {"name": "r²SCAN+rVV10 on a slab, with HSE06 for the band edges that are marked so", "program": "dft", "known_error": "In our tests on ten faces, ionisation energies were on average 0.4 eV off in HSE06 and 0.8 in r²SCAN, and up to 1.1 and 1.7 too low (MgO), and seven faces' affinities 0.3 and 0.4 eV off on average, and up to 0.9 and 1.2; the surface energy is untested."}, "notes": ["The cut leaves half of one plane on each side, and a face that ends in a whole plane can have very different values.", "The cut breaks 11.9 Cu–Te (2.53 Å) bonds per nm², for the two new faces together.", "The slab is bare and stoichiometric. A learned potential (PET-OMat) chose its cut and starting positions, from which r²SCAN+rVV10 relaxed it, with its middle held. A reconstruction may have been missed.", "The remaining notes are on the crystal's structure and ground state.", "The ground state's two gaps alone don't show whether spin–orbit coupling has inverted the bands.", "r²SCAN+rVV10 puts Cu's and Ag's filled d levels too high, so such a compound's gap is typically 0.6 to 1.1 eV too narrow, and can close.", "With spin–orbit coupling a gap in r²SCAN+rVV10 is usually too narrow, unless the bands are inverted, so it needn't be nearer the real one than the gap without."], "caution": "Some of these results are doubtful; see the notes after them.", "structure": {"cell": {"a": 5.786, "c": 11.838}, "sites": [["Cu", "4d", 0, 0.5, 0.25], ["Be", "2a", 0, 0, 0], ["Si", "2b", 0, 0, 0.5], ["Te", "8i", 0.244, 0.244, 0.1245]], "relaxed_in": "r²SCAN+rVV10", "starting_structure": "a calculated one, made by putting other elements into a structure from the Materials Project or the Crystallography Open Database and relaxing it with the learned potential PET-OMat", "slab": {"atoms": 32, "thickness_A": 23.7, "surface_cell": {"a": 5.79, "b": 5.79, "gamma": 90.0}}}, "values": {"surface_energy_J_per_m2": 0.62, "ionisation_energy_eV": 4.27, "electron_affinity_eV": 3.96, "ionisation_energy_hse06_eV": 4.56, "electron_affinity_hse06_eV": 3.74, "gap_at_face_eV": 0.31, "tensile_surface_stress_averaged_over_directions_N_per_m": -0.3, "outer_atoms_move_out_from_slab_middle_A": {"Cu": -1.07}}, "ground_state": {"method": "r²SCAN+rVV10", "program": "dft", "energy_above_hull_meV_per_atom": 33, "magnetic_order": "none"}, "notes_on_the_results": {"notes": ["Relaxing moves Cu atoms by up to 1.1 Å, so the values are of a face that has rearranged, and may no longer end as it was cut.", "The values leave out spin–orbit coupling, which takes the crystal's gap from 0.31 to 0.15 eV, and can move both band edges. If it inverts the bands, the real face may have states that cross the gap."]}, "run_times": {"this_property": ["The learned potential PET-OMat, first guess at the structure, which DFT may not use (8 atoms): 9 s on 4 vCPUs (Intel Xeon).", "The learned potential PET-OMat, screening and relaxations of candidate slabs, 3 runs (at most 128 atoms): from 46 s (1 face) to 4.1 min (13 faces) on 16 vCPUs, summing to 5.7 min.", "r²SCAN+rVV10 relaxation in a fixed cell, 2 runs (cell with vacuum): 4 s (24 atoms, 16 k-points, 4 steps) and 6 s (40 atoms, 8 k-points, 6 steps) on one H100 GPU.", "r²SCAN+rVV10 relaxation in a fixed cell, 5 runs (cell with vacuum): from 32 s (32 atoms, 16 k-points, 2 steps) to 3.7 min (64 atoms, 21 k-points, 5 steps) on 16 vCPUs (AMD EPYC), summing to 11 min.", "r²SCAN+rVV10 single point, 6 runs: from 16 s (8 atoms, 170 k-points) to 1.9 min (40 atoms, 10 k-points, cell with vacuum) on 4 vCPUs, summing to 4.5 min.", "r²SCAN+rVV10 single point, 7 runs: from 31 s (32 atoms, 25 k-points, cell with vacuum) to 4.8 min (64 atoms, 40 k-points, cell with vacuum) on 16 vCPUs (AMD EPYC), summing to 11 min.", "r²SCAN+rVV10 single point with band energies, 3 runs (cell with vacuum): from 50 s (32 atoms, 25 k-points, bands at 28 k-points) to 6.1 min (64 atoms, 40 k-points, bands at 18 k-points) on 16 vCPUs (AMD EPYC), summing to 9.9 min.", "r²SCAN+rVV10 single point with band energies, 2 runs (8 atoms, bands at 1 k-point): 10 s (75 k-points) and 12 s (5×5×5 k-mesh) on 4 vCPUs (AMD EPYC).", "HSE06 single point with band energies (8 atoms, 75 k-points, bands at 3 k-points): 35 s on 16 vCPUs (AMD EPYC).", "HSE06 single point, 2 runs: 21 s (8 atoms, 75 k-points) and 5.2 min (24 atoms, 9 k-points, cell with vacuum) on 16 vCPUs (AMD EPYC).", "HSE06 single point, 2 runs (cell with vacuum): 53 min (48 atoms, 6 k-points) and 1.7 h (40 atoms, 8 k-points) on 32 vCPUs (AMD EPYC).", "Together these used 95 vCPU-hours and 10 s of an H100.", "These runs were for 3 cuts of its faces together."]}}